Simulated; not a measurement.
{"material": "amorphous Si₀.₉Ga₀.₁O₁.₆₇N₀.₁₉ on 4H-SiC", "family": "amorphous insulators on GaN and silicon carbide", "design": {"channel": "4H-SiC", "host": "Si", "guest": "Ga", "share": 0.1, "nitrogen": 0.1}, "what": "band alignment of amorphous Si₀.₉Ga₀.₁O₁.₆₇N₀.₁₉ on 4H-SiC(0001)", "method": "The line-up is the mean of 10 stacks in r²SCAN, and the insulator's edges are the median of 6 vibrating cells in dielectric-dependent PBE0. All were quenched with the learned potential PET-MAD. The channel's edges are HSE06's, with spin–orbit coupling. The code is our DFT code, but for the channel's lattice and spin–orbit shift and the permittivity, which are VASP's. The interfaces are abrupt, with no interlayer. A stack has a gap if r²SCAN gives it over 0.3 eV at its one k-point. The others are averaged in, and the barriers are unsound if they are the majority. The optical permittivity is from r²SCAN in VASP.", "check_against_measurements": {"summary": "Barriers for holes were compared with 18 photoemission values from three groups, mostly of simple oxides on GaN. A change of insulator within one group's values was 0.63 eV off, against 1.03 eV for predicting no change, but among the metal oxides alone it was hardly better than predicting no change. Barriers for electrons failed the same check (1.6 eV off, no better than no change), and oxynitrides, the interface's own dipole and the other properties are unchecked.", "properties": {"barrier for holes": {"bar": "missed, with an error in a change of 0.63 eV, where 0.5 was allowed and predicting no change gives 1.03", "least_change_taken_as_resolved": "0.65 eV"}}, "failed": {"barrier for electrons": "an error in a change of 1.63 eV, against a bar of 0.50 and 1.60 for predicting no change"}}, "known_limit": "Against 12 measured cases on GaN and SiC, ten of this method's conduction edges were within about 0.8 eV, as often high as low. MgO's was about 3 eV too low, and that of an oxide of Al and Ti 1.5 eV too high. So a change in the barrier for electrons between insulators was no better than predicting none.", "caveats": ["By our own rule, a cell is partly crystallised if its cations' strongest Bragg peak is over half a perfect crystal's. Glassy ones have 0.15 to 0.4 of it, and some lie between.", "The hybrid's gaps of these glasses can miss those of real films by about 2 eV either way. Silica's is 9.9 eV against a measured 8.9 (Afanas'ev and Stesmans, 2000), and MgO's barriers on GaN are 2.3 eV for holes and 0.1 for electrons, against a measured 1.2 and 2.8 (Supardan and colleagues, 2019)."], "against_photoemission": "This very pair wasn't compared. In the check's SiO₂ on 4H-SiC, the insulator's conduction edge over the channel's valence edge is 0.13 eV above one group's measured value, and the barrier for holes is 0.88 eV above one group's measured value. Nitrogen moves the valence edge, and this design may miss by another amount.", "percent_of_stacks_with_a_gap": 70.0, "channel_gap_ev": 3.137, "values": {"electron_barrier_ev": 2.291, "hole_barrier_ev": 2.743, "insulator_gap_ev": 8.171, "density_g_cm3": 2.428, "optical_permittivity": 2.313}, "standard_errors_of_sampling": {"electron_barrier_ev": 0.298, "hole_barrier_ev": 0.37, "insulator_gap_ev": 0.307, "density_g_cm3": 0.038, "optical_permittivity": 0.021}, "partly_crystallised_but_counted_with_the_rest": {"stacks": "0 of 10", "cells_of_the_glass": "0 of 6"}, "definitions": "The barrier for holes is the channel's valence edge less the insulator's, and that for electrons is the insulator's conduction edge less the channel's. By our own rule, the glass's valence edge passes over one filled level for every 20 anions, which in oxides usually puts it 0.2 to 0.7 eV under the highest, and with nitrogen can put it further. Its conduction edge passes over up to as many empty levels that are spread over fewer than ten atoms.", "run_times": ["r²SCAN and HSE06 on the channel's crystal in our DFT code (8 atoms): 8 s on 16 vCPUs (Intel Xeon).", "melt, quench and vibrations of the glass with PET-MAD, 6 runs (117 atoms): 2,548 to 3,934 s each on 4 vCPUs (AMD EPYC).", "r²SCAN relaxation of the glass in our DFT code, 6 runs (117 atoms): 154 to 211 s each on 16 vCPUs (AMD EPYC).", "levels of the glass in our DFT code, once with HSE06 and twice with dielectric-dependent PBE0, 6 runs (117 atoms): 202 to 371 s each on 16 vCPUs (AMD EPYC).", "melt and quench of the insulator on the channel with PET-MAD, 10 runs (291 atoms): 1,149 to 1,743 s each on 16 vCPUs (AMD EPYC, Intel Xeon).", "r²SCAN relaxation of the stack in our DFT code, 10 runs (387 atoms): 165 to 654 s each on 16 vCPUs (AMD EPYC, Intel Xeon)."]}